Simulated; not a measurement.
{"formula": "C14H19BO4", "space_group": "P2_1", "property": "Bader charges", "method": {"name": "r²SCAN+rVV10, with Bader's analysis of the density", "program": "our DFT code", "known_error": "In our tests on over 100 crystals, our DFT code's and VASP's mean charges of an element differed by 0.01 e in the median, and by about 0.3 e at most, in perchlorates, where our DFT code's match a calculation with all the electrons."}, "notes": ["Sites are numbered by element in the order of the structure's list, and are given only where an element's atoms differ by 0.05 e or more.", "A Bader charge is not an oxidation state: in a salt it's usually smaller, and in an alloy it also counts how the atoms share the space.", "Our own script averages the atoms' charges, and gives any maximum of the density on a bond between two like atoms of a non-metal or metalloid to those atoms.", "The remaining notes are on the crystal's structure and ground state.", "In a crystal of molecules, the gap in r²SCAN+rVV10 was typically 35 to 45% narrower than by G₀W₀ in our tests."], "structure": {"cell": {"a": 10.224, "b": 6.11, "c": 11.585, "beta": 113}, "sites": [["C", "2a", 0.0164, 0, 0.1835], ["C", "2a", 0.0173, 0.7111, 0.6346], ["C", "2a", 0.0234, 0.2604, 0.823], ["C", "2a", 0.0841, 0.0974, 0.3187], ["C", "2a", 0.108, 0.6349, 0.9033], ["C", "2a", 0.1749, 0.9312, 0.4141], ["C", "2a", 0.3434, 0.2874, 0.1843], ["C", "2a", 0.3964, 0.546, 0.5661], ["C", "2a", 0.3948, 0.2565, 0.6984], ["C", "2a", 0.4035, 0.176, 0.1115], ["C", "2a", 0.4078, 0.4804, 0.244], ["C", "2a", 0.4079, 0.9405, 0.8356], ["C", "2a", 0.4686, 0.0577, 0.7656], ["C", "2a", 0.4729, 0.7515, 0.8983], ["H", "2a", 0.0424, 0.2718, 0.4603], ["H", "2a", 0.0685, 0.6574, 0.227], ["H", "2a", 0.0694, 0.2081, 0.9208], ["H", "2a", 0.0696, 0.8498, 0.6938], ["H", "2a", 0.0815, 0.8085, 0.8997], ["H", "2a", 0.1023, 0.2374, 0.7821], ["H", "2a", 0.0986, 0.5971, 0.6322], ["H", "2a", 0.1098, 0.8021, 0.4294], ["H", "2a", 0.1377, 0.579, 0.9997], ["H", "2a", 0.199, 0.6136, 0.8774], ["H", "2a", 0.2317, 0.0137, 0.5033], ["H", "2a", 0.2524, 0.8567, 0.3826], ["H", "2a", 0.3017, 0.4941, 0.4867], ["H", "2a", 0.3103, 1.0007, 0.8402], ["H", "2a", 0.3543, 0.0255, 0.0647], ["H", "2a", 0.3624, 0.5696, 0.3002], ["H", "2a", 0.3679, 0.6595, 0.6249], ["H", "2a", 0.427, 0.6613, 0.9537], ["H", "2a", 0.4734, 0.6196, 0.5343], ["B", "2a", 0.2161, 0.1907, 0.2082], ["O", "2a", 0.132, 0.0251, 0.1394], ["O", "2a", 0.1827, 0.2601, 0.3058], ["O", "2a", 0.2814, 0.3209, 0.6961], ["O", "2a", 0.466, 0.3567, 0.6378]], "relaxed_in": "r²SCAN+rVV10", "starting_structure": "a measured one from the Crystallography Open Database"}, "values": {"mean_charges_e": {"C": 0.14, "H": 0.04, "B": 2.28, "O": -1.27}, "charges_of_unlike_sites_e": {"C1": 0.46, "C2": -0.03, "C3": -0.04, "C4": 0.46, "C5": -0.02, "C6": -0.02, "C7": -0.65, "C8": 0.41, "C9": 1.62, "C10": -0.05, "C11": -0.04, "C12": -0.04, "C13": -0.03, "C14": -0.03, "H1": 0.02, "H2": 0.03, "H3": 0.03, "H4": 0.02, "H5": 0.02, "H6": 0.04, "H7": 0.06, "H8": 0.03, "H9": 0.03, "H10": 0.02, "H11": 0.02, "H12": 0.01, "H13": 0.08, "H14": 0.08, "H15": 0.06, "H16": 0.08, "H17": 0.06, "H18": 0.06, "H19": 0.06, "O1": -1.34, "O2": -1.35, "O3": -1.23, "O4": -1.16}, "mean_basin_volumes_Å3": {"C": 9.6, "H": 6.8, "B": 2.2, "O": 16.2}}, "ground_state": {"method": "r²SCAN+rVV10", "program": "our DFT code", "energy_above_hull_meV_per_atom": 155, "magnetic_order": "none"}, "run_times": {"this_property": ["Our DFT code, r²SCAN+rVV10 single point with Bader charges (76 atoms, 60 k-points): 83 s on 16 vCPUs (Intel Xeon)."]}}